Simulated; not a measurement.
{"formula": "Zr2Ni2Zn3", "space_group": "C2/m", "property": "electric field gradients and quadrupole couplings", "method": {"name": "r²SCAN", "program": "our DFT code", "known_error": "In our tests on 74 crystals, 83 quadrupole couplings of various elements lay typically 10% from the measured ones, and within 25% four times in five, though small ones can be far off."}, "notes": ["The gradients are for atoms at rest. Vzz is the tensor's principal value of largest size. A coupling is the size of eQVzz/h, for the isotope's tabulated quadrupole moment Q (Stone, IAEA, INDC(NDS)-0833, 2021). A site's number counts its element's sites in the structure's order.", "The gradient at Ni is less sure than the known error says. In our repeats of gradients over 0.3 × 10²¹ V/m² that passed our other checks, our DFT code's and VASP's sizes differed by over a quarter at 17 of 48 sites of Ni and 12 of 44 of Ir, against 4% of all others."], "caution": "Some of these results are doubtful; see the notes after them.", "values": {"sites": {"Zr": {"Vzz_1e21_V_per_m2": -1.84, "asymmetry": 0.55, "isotope": "91Zr", "quadrupole_coupling_size_MHz": 7.82, "highest_NQR_line_MHz": 2.23}, "Ni": {"Vzz_1e21_V_per_m2": 3.66, "asymmetry": 0.13, "isotope": "61Ni", "quadrupole_coupling_size_MHz": 14.3, "highest_NQR_line_MHz": 7.19}, "Zn1": {"Vzz_1e21_V_per_m2": 9.0, "asymmetry": 0.44, "Vzz_axis": "at 90° to its shortest bond (to Ni)", "isotope": "67Zn", "quadrupole_coupling_size_MHz": 26.6, "highest_NQR_line_MHz": 7.69}, "Zn2": {"Vzz_1e21_V_per_m2": 2.44, "asymmetry": 0.57, "Vzz_axis": "along a", "isotope": "67Zn", "quadrupole_coupling_size_MHz": 7.2, "highest_NQR_line_MHz": 2.04}}}, "structure": {"cell": {"a": 8.91, "b": 4.073, "c": 6.289, "beta": 111.35}, "sites": [["Zr", "4i", 0.3565, 0, 0.2231], ["Ni", "4i", 0.3548, 0, 0.8037], ["Zn", "2a", 0, 0, 0], ["Zn", "4i", 0.1233, 0, 0.4388]], "relaxed_in": "r²SCAN", "starting_structure": "a guess, made by putting other elements into another crystal's structure, and relaxing or resizing it with learned potentials"}, "ground_state": {"method": "r²SCAN", "program": "our DFT code", "energy_above_hull_meV_per_atom": 0, "magnetic_order": "none"}, "notes_on_the_results": {"notes": ["At Zr and Ni, a coarser mesh of k-points may change the gradient by up to a quarter, or by 0.04 × 10²¹ V/m² where it is small."]}, "run_times": {"this_property": ["Our DFT code, r²SCAN single point with electric field gradients, 2 runs (7 atoms): 16 s (1,728 k-points) and 21 s (3,900 k-points) on 16 vCPUs (AMD EPYC)."]}}